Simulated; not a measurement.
{"formula": "Co4SnSb12", "space_group": "Im-3", "property": "optical response and colour of a metal", "method": {"name": "r²SCAN", "program": "dft", "known_error": "In our tests on 21 metals, its reflectance near 633 nm missed the measured one by 4 percentage points in the median, but by 19 to 28 in copper, TiN and AuAl₂, and in an earlier test by 38 in VN."}, "notes": ["The spectrum is that of independent particles, without local fields or spin–orbit coupling. The free electrons' damping isn't calculated, but taken as 0.1 eV. The transitions between bands are smeared by 0.1 eV, and their lifetimes, which would smooth peaks and dips, are left out.", "A reflectance is a flat surface's at normal incidence, and the colour is that of its mirror reflection in daylight. They and ε are means over polarisations. The film is free-standing and has that mean ε, and the sunlight is AM1.5G. The sphere is far smaller than the wavelength, and a value for a range is a mean over photon energy.", "The lowest plasmon is taken as the first energy at which ε₁ rises through zero with an ε₂ under 2, or under 5 if that zero is sharp. The strongest peak of energy loss can lie far higher. Over 8 eV ε₁ often grazes zero, so the plasmon can be many eV wide, and another zero could have counted. Its energy hasn't been tested against measurement.", "The remaining notes are on the crystal's structure and ground state.", "r²SCAN puts the magnetic metals Cr, Fe and Co too low in energy beside many of their compounds, so one that has been made can seem unstable, most of all where that element is among its competing phases. r²SCAN puts grey tin, the reference for Sn, about 0.1 eV per atom too far below white tin, the metal (against the real difference in Mehl et al., arXiv:2010.07168). So a metal's formation energy can be about 0.1 eV too high for each Sn atom, as our fit to measured intermetallics also finds, with a wide scatter. That changes its energy above the hull only where elemental Sn is a competing phase."], "values": {"unscreened_plasma_energy_of_free_electrons_eV": 2.94, "lowest_plasmon_eV": 16.53, "interband_onset_eV": null, "reflectance_percent": {"450 nm": 63, "550 nm": 61, "633 nm": 59, "650 nm": 59}, "permittivity_at_633_nm": {"ε1": 18, "ε2": 36}, "interband_ε2": {"0.5 eV": 23, "0.75 eV": 25, "1 eV": 21, "1.25 eV": 25, "1.5 eV": 25, "2 eV": 36, "3 eV": 26, "5 eV": 7.7}, "colour_CIELAB": {"L*": 82, "a*": -1, "b*": -2, "C*": 2}, "sunlight_absorbed_by_an_opaque_piece_percent": 43, "daylight_through_a_10_nm_film_percent": 10, "absorption_of_a_small_sphere_in_water_um2_per_um3": {"400 to 700 nm": 7.3, "700 to 1350 nm": 2.6}, "mean_interband_ε2_from_800_to_2500_nm": 24}, "structure": {"cell": {"a": 9.137}, "sites": [["Co", "8c", 0.25, 0.25, 0.25], ["Sn", "2a", 0, 0, 0], ["Sb", "24g", 0, 0.1583, 0.3324]], "relaxed_in": "r²SCAN", "starting_structure": "a calculated one from the Materials Project"}, "ground_state": {"method": "r²SCAN", "program": "dft", "energy_above_hull_meV_per_atom": 86, "magnetic_order": "none"}, "notes_on_the_results": {"notes": ["The mean ε₁ first rises through zero at 0.46 eV, but with an ε₂ of 29 that is too damped to count as a plasmon. The lowest zero that is sharp, or has little loss, is the plasmon at 16.53 eV.", "Up to 8 eV, the mean ε₂ of the transitions between bands has a local peak of 38 at 2.3 eV. It is already over 1 at 0.3 eV, the lowest energy that is looked at, so no onset is given. A clear window, in which it stays under 1 just above the plasmon, is looked for only where the plasmon lies under 5 eV.", "The absorption of a small sphere of it in water has no strong, clear peak between 0.5 and 5 eV, but rises to 53 μm² per μm³ by 5 eV. The sphere's plasmon needs ε₁ near −3.5 and a small ε₂."]}, "run_times": {"this_property": ["r²SCAN single point with independent-particle optics (17 atoms, 6×6×6 k-mesh, 127 empty bands): 26 min on 4 vCPUs (Intel Xeon)."]}}